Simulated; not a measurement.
{"material": "amorphous SiO₂/largely crystalline HfO₂ with an oxide layer of 50% Al and 50% Mg", "family": "dipole layers between amorphous silica and largely crystalline hafnia", "design": {"dopant": "Al", "codopant": "Mg", "share": 50}, "added_cations_1e14_per_cm2": {"Al": 3.63, "Mg": 3.63}, "method": "Learned potentials made this structure. NEP89 quenched the two films, and PET-MAD relaxed them, and then, with every mass set to 25 u, melted the middle of the stack at 5000 K, held it at 3200 K for 4.5 ps, cooled it to 1400 K in 9 ps and then to 100 K, and relaxed it. r²SCAN at 500 eV (PAW, Γ point, dipole correction) then relaxed it for up to 12 steps, towards 0.12 eV/Å. Atoms tagged 0 stayed where the potentials put them, and those tagged 2 moved as one body. The undoped stacks' and crystalline oxides' values were calculated beforehand in the DFT code, with the same PAW files. A threshold shift is the vacuum step of a blank, which is the same stack with a layer of HfO₂, less this stack's.", "check_against_measurements": "This method missed its check: for six elements, differences between mean shifts were 0.32 V off, where 0.25 was allowed and predicting no change gives 0.44. That supports a large change's direction, and not its size. The other quantities are unchecked. Measured with Al alone, in other stacks: +40 mV for each 10¹⁴/cm² (Suarez-Segovia et al., IEEE Electron Device Letters), and +0.12 V for 0.56 nm of its oxide (Zheng et al., IEEE Transactions on Electron Devices, 2022).", "limits": "There is no silicon channel, gate metal or fixed charge, and the layer was put at the interface by hand. The potentials have no explicit long-range electrostatics. PET-MAD's energies favour large dipoles more than r²SCAN's do, so it probably exaggerates differences between layers. The slab's free faces can set its gap. The melt's height is fixed by an assumed volume for each oxide, which the added thickness mostly repeats.", "note": "This is one small glass. Its step scatters from glass to glass by 0.6 to 1.2 V, depending on the layer, so only the mean of many is a prediction. A state's shares are as the DFT code divides it among the atoms, and another division would give other shares.", "zero_of_the_shifts": "The blank only adds HfO₂ to HfO₂, which should shift nothing, yet its vacuum step lies 0.26 ± 0.05 V from that of the stack with no layer, for an unknown cause. So the zero of these shifts is unsure by about that much, and those from the blank were mostly more negative than the measured ones.", "threshold_shift_of_all_cells_V": {"mean": -0.264, "standard_error": 0.083, "cells": 128, "mean_from_the_stack_with_no_layer": 0.0}, "r2SCAN": {"vacuum_step_hafnia_less_silica_eV": -1.22, "slab_gap_eV": 3.729, "highest_filled_state_shares": {"Si": 0.01, "O": 0.93, "Hf": 0.04, "Mg": 0.01, "Al": 0.01}, "lowest_empty_state_shares": {"Si": 0.0, "O": 0.4, "Hf": 0.6, "Mg": 0.0, "Al": 0.0}, "threshold_shift_V": -0.185, "largest_force_left_eV_per_angstrom": 0.087, "dopants": {"Al": {"effective_coordination_number": 3.9, "oxygen_bond_angstrom": 1.766, "share_of_its_oxygens_on_Si": 0.47, "share_of_its_oxygens_on_Hf": 0.6}, "Mg": {"effective_coordination_number": 3.99, "oxygen_bond_angstrom": 1.988, "share_of_its_oxygens_on_Si": 0.6, "share_of_its_oxygens_on_Hf": 0.6}}, "Si_O_Si_bridges": 41, "oxygens_on_one_Si": 14, "O_O_bonds": 0}, "structure_from_the_learned_potentials": {"cell_angstrom": [10.5, 10.5, 28.0], "elements": "Si O Si O O Si Si O Si O O O O Si O Si O O O O Si O Si O O Si Si Si O O O O Si O O Si O O O Si O O O Si O Si O O O O O O O Si Si O O O O O O O Si Si Si O Si O O Si O O O Hf O O O Hf Hf O Hf O O O O O O O O O O Hf O O O Hf O O O Hf O O O O O Hf O O O Hf O Hf O Hf Hf O Hf O O O O O Hf Hf O Hf Hf O O O Hf O Hf Hf O O Hf O O O Hf O Hf Hf Mg O O Mg O Al O Al Al O Mg Mg O O O O O Al", "tags": "000011000110111111111010000111101010110101001101010011001110000000001100122111212212122122211111112122112221221221221211122211112212211221222111111111111111111111", "positions_angstrom": [[4.75, 7.036, 8.538], [2.42, 5.132, 5.792], [0.911, 1.338, 6.057], [9.968, 1.146, 5.288], [6.288, 3.018, 12.112], [7.196, 5.549, 9.138], [4.015, 5.354, 6.169], [6.361, 6.863, 8.748], [9.177, 10.267, 5.721], [10.072, 7.573, 9.531], [4.096, 1.952, 11.417], [8.077, 5.046, 7.89], [9.678, 6.763, 14.574], [3.528, 0.704, 10.575], [7.156, 7.032, 14.653], [9.962, 4.164, 11.007], [2.233, 4.853, 10.562], [9.988, 0.803, 12.608], [4.456, 0.703, 9.199], [1.932, 8.66, 9.712], [1.457, 4.851, 9.153], [4.184, 5.686, 7.778], [3.137, 8.261, 10.764], [8.884, 2.545, 8.002], [4.571, 6.675, 5.381], [6.017, 2.934, 6.144], [1.333, 4.062, 6.385], [4.653, 3.014, 12.504], [2.764, 7.127, 11.872], [5.667, 4.587, 14.275], [3.72, 9.691, 11.252], [9.097, 10.41, 7.361], [8.326, 6.156, 15.276], [2.568, 8.235, 5.4], [0.452, 3.105, 11.644], [8.727, 3.839, 7.029], [9.018, 8.147, 11.753], [6.846, 1.597, 9.812], [7.56, 3.459, 5.94], [9.018, 0.561, 13.979], [10.188, 4.301, 6.392], [8.06, 9.951, 13.301], [1.618, 2.688, 5.551], [0.97, 7.788, 8.753], [1.651, 6.338, 8.593], [6.984, 3.053, 10.623], [4.386, 8.223, 7.477], [8.515, 3.412, 10.982], [6.209, 0.022, 7.396], [9.753, 0.778, 9.873], [0.701, 8.116, 7.218], [10.209, 9.089, 5.2], [1.939, 0.919, 10.518], [2.671, 5.452, 12.02], [6.171, 10.5, 5.766], [0.667, 1.459, 7.656], [8.044, 6.123, 10.357], [3.951, 4.471, 12.296], [4.253, 7.411, 9.977], [5.818, 1.536, 5.305], [7.659, 10.104, 5.19], [1.819, 3.884, 7.907], [4.148, 8.184, 5.855], [5.887, 1.155, 8.506], [1.2, 8.951, 5.914], [4.926, 4.071, 5.752], [9.696, 1.158, 8.246], [5.078, 9.391, 5.265], [10.404, 4.466, 9.46], [9.357, 6.9, 10.826], [1.77, 10.483, 5.926], [5.759, 2.565, 7.715], [4.237, 2.003, 16.902], [4.424, 2.463, 22.385], [0.424, 9.467, 20.797], [6.807, 4.188, 19.152], [4.09, 9.471, 17.132], [5.551, 9.448, 18.623], [7.09, 7.713, 21.282], [4.341, 0.642, 19.027], [4.426, 5.962, 22.384], [3.281, 0.714, 22.807], [1.446, 9.519, 17.02], [5.723, 7.712, 22.755], [1.598, 0.597, 19.207], [0.426, 5.965, 20.797], [5.674, 9.466, 20.799], [8.236, 4.53, 15.317], [0.471, 4.213, 22.752], [8.2, 2.463, 20.994], [8.202, 5.964, 20.992], [1.268, 6.83, 14.705], [6.032, 5.395, 16.989], [9.579, 7.91, 18.647], [1.058, 6.517, 16.794], [5.165, 5.745, 18.782], [1.625, 2.389, 17.431], [9.227, 2.631, 17.184], [8.53, 4.213, 22.805], [0.271, 6.092, 18.612], [5.671, 2.464, 20.798], [3.282, 7.714, 22.806], [3.204, 4.025, 15.641], [1.632, 7.74, 19.105], [0.421, 2.462, 20.794], [9.676, 2.462, 22.381], [3.28, 4.214, 22.81], [2.4, 0.884, 15.393], [5.722, 4.212, 22.754], [9.678, 9.462, 22.385], [6.9, 0.763, 18.968], [9.675, 5.962, 22.382], [0.474, 0.714, 22.754], [7.904, 4.252, 17.39], [1.839, 4.214, 21.281], [2.952, 9.464, 20.995], [2.877, 0.653, 17.552], [5.674, 5.963, 20.797], [6.846, 7.654, 19.117], [8.457, 6.406, 16.939], [1.436, 4.376, 19.095], [8.532, 0.715, 22.809], [4.426, 9.464, 22.384], [7.089, 0.713, 21.283], [3.547, 5.836, 17.539], [0.304, 9.516, 18.749], [4.579, 5.476, 15.506], [4.39, 7.727, 18.851], [2.949, 2.464, 20.996], [2.953, 5.962, 20.995], [5.444, 2.356, 18.634], [5.722, 0.715, 22.756], [1.838, 0.713, 21.28], [2.933, 7.742, 17.367], [1.236, 8.718, 14.294], [8.201, 9.464, 21.001], [1.841, 7.713, 21.28], [6.762, 2.521, 17.017], [8.532, 7.711, 22.808], [0.473, 7.715, 22.753], [7.088, 4.213, 21.28], [9.497, 4.537, 18.653], [8.087, 0.945, 17.025], [0.144, 2.63, 18.636], [6.988, 3.23, 14.345], [7.318, 9.405, 17.209], [8.042, 1.608, 14.768], [2.77, 4.007, 17.62], [9.93, 0.101, 15.275], [8.013, 7.882, 17.84], [10.071, 5.675, 11.66], [3.508, 2.314, 15.285], [1.15, 10.127, 15.283], [9.593, 0.528, 18.372], [8.888, 10.054, 11.438], [8.343, 8.084, 13.575], [4.544, 2.246, 13.911], [3.274, 7.126, 15.37], [1.772, 5.442, 13.361], [4.251, 3.932, 18.964], [6.367, 4.279, 9.747], [0.444, 1.444, 11.188]]}, "structure_after_r2SCAN": {"cell_angstrom": [10.5, 10.5, 28.0], "elements": "Si O Si O O Si Si O Si O O O O Si O Si O O O O Si O Si O O Si Si Si O O O O Si O O Si O O O Si O O O Si O Si O O O O O O O Si Si O O O O O O O Si Si Si O Si O O Si O O O Hf O O O Hf Hf O Hf O O O O O O O O O O Hf O O O Hf O O O Hf O O O O O Hf O O O Hf O Hf O Hf Hf O Hf O O O O O Hf Hf O Hf Hf O O O Hf O Hf Hf O O Hf O O O Hf O Hf Hf Mg O O Mg O Al O Al Al O Mg Mg O O O O O Al", "tags": "000011000110111111111010000111101010110101001101010011001110000000001100122111212212122122211111112122112221221221221211122211112212211221222111111111111111111111", "positions_angstrom": [[4.75, 7.036, 8.538], [2.42, 5.132, 5.792], [0.911, 1.338, 6.057], [9.968, 1.146, 5.288], [6.391, 2.981, 12.045], [7.197, 5.548, 9.135], [4.015, 5.354, 6.169], [6.361, 6.863, 8.748], [9.177, 10.267, 5.721], [10.059, 7.531, 9.482], [4.15, 2.007, 11.352], [8.077, 5.046, 7.89], [9.841, 6.856, 14.444], [3.567, 0.73, 10.567], [7.282, 7.005, 14.576], [10.006, 4.182, 10.976], [2.301, 4.844, 10.523], [10.152, 0.776, 12.549], [4.477, 0.682, 9.19], [1.901, 8.663, 9.744], [1.494, 4.873, 9.137], [4.184, 5.686, 7.778], [3.135, 8.284, 10.771], [8.884, 2.545, 8.002], [4.571, 6.675, 5.381], [6.017, 2.934, 6.144], [1.333, 4.062, 6.385], [4.771, 3.047, 12.445], [2.789, 7.126, 11.873], [5.849, 4.564, 14.091], [3.727, 9.714, 11.254], [9.097, 10.41, 7.361], [8.524, 6.177, 15.138], [2.568, 8.235, 5.4], [0.501, 3.125, 11.607], [8.727, 3.839, 7.029], [9.017, 8.17, 11.686], [6.889, 1.572, 9.775], [7.56, 3.459, 5.94], [9.203, 0.572, 13.913], [10.188, 4.301, 6.392], [8.18, 10.006, 13.268], [1.618, 2.688, 5.551], [0.97, 7.788, 8.753], [1.695, 6.361, 8.588], [7.051, 3.036, 10.557], [4.386, 8.223, 7.477], [8.581, 3.397, 10.904], [6.209, 0.022, 7.396], [9.782, 0.788, 9.861], [0.701, 8.116, 7.218], [10.209, 9.089, 5.2], [1.988, 0.952, 10.462], [2.746, 5.435, 11.976], [6.171, 10.5, 5.766], [0.667, 1.459, 7.656], [8.034, 6.112, 10.366], [4.068, 4.509, 12.22], [4.243, 7.44, 9.965], [5.818, 1.536, 5.305], [7.659, 10.104, 5.19], [1.819, 3.884, 7.907], [4.148, 8.184, 5.855], [5.887, 1.155, 8.506], [1.2, 8.951, 5.914], [4.926, 4.071, 5.752], [9.696, 1.158, 8.246], [5.078, 9.391, 5.265], [10.439, 4.509, 9.437], [9.353, 6.898, 10.797], [1.77, 10.483, 5.926], [5.759, 2.565, 7.715], [4.484, 2.073, 16.761], [4.754, 2.498, 22.211], [0.754, 9.502, 20.623], [7.127, 4.234, 18.983], [4.389, 9.509, 16.95], [5.853, 9.477, 18.446], [7.42, 7.748, 21.109], [4.656, 0.668, 18.857], [4.757, 5.997, 22.21], [3.611, 0.749, 22.633], [1.726, 9.541, 16.858], [6.053, 7.746, 22.581], [1.922, 0.614, 19.037], [0.756, 6.0, 20.623], [6.005, 9.5, 20.625], [8.466, 4.553, 15.144], [0.802, 4.248, 22.578], [8.53, 2.498, 20.82], [8.533, 5.998, 20.818], [1.464, 6.885, 14.563], [6.295, 5.386, 16.817], [9.882, 7.939, 18.476], [1.312, 6.572, 16.626], [5.472, 5.795, 18.614], [1.918, 2.433, 17.272], [9.522, 2.664, 17.028], [8.861, 4.248, 22.631], [0.583, 6.123, 18.46], [6.002, 2.499, 20.624], [3.613, 7.749, 22.632], [3.454, 4.101, 15.504], [1.944, 7.779, 18.934], [0.751, 2.497, 20.62], [10.006, 2.497, 22.208], [3.61, 4.249, 22.636], [2.607, 0.924, 15.257], [6.052, 4.247, 22.58], [10.009, 9.497, 22.211], [7.215, 0.806, 18.806], [10.006, 5.997, 22.208], [0.804, 0.749, 22.58], [8.204, 4.267, 17.231], [2.169, 4.248, 21.107], [3.283, 9.499, 20.821], [3.178, 0.668, 17.397], [6.005, 5.998, 20.623], [7.149, 7.672, 18.949], [8.697, 6.42, 16.791], [1.752, 4.415, 18.932], [8.863, 0.75, 22.635], [4.756, 9.498, 22.21], [7.419, 0.748, 21.11], [3.84, 5.892, 17.384], [0.599, 9.551, 18.592], [4.853, 5.534, 15.342], [4.694, 7.778, 18.675], [3.28, 2.499, 20.822], [3.284, 5.997, 20.821], [5.736, 2.397, 18.474], [6.053, 0.75, 22.582], [2.169, 0.748, 21.106], [3.223, 7.787, 17.193], [1.431, 8.773, 14.142], [8.531, 9.499, 20.827], [2.171, 7.748, 21.107], [7.043, 2.554, 16.864], [8.862, 7.745, 22.635], [0.804, 7.75, 22.579], [7.419, 4.248, 21.107], [9.815, 4.576, 18.47], [8.386, 0.977, 16.896], [0.449, 2.672, 18.47], [7.184, 3.233, 14.244], [7.626, 9.426, 17.052], [8.276, 1.657, 14.683], [3.083, 4.053, 17.484], [10.126, 0.109, 15.204], [8.317, 7.909, 17.683], [10.083, 5.688, 11.638], [3.673, 2.38, 15.183], [1.371, 10.162, 15.153], [9.909, 0.575, 18.234], [8.938, 10.081, 11.382], [8.408, 8.137, 13.521], [4.687, 2.233, 13.817], [3.493, 7.15, 15.188], [1.84, 5.369, 13.304], [4.562, 3.981, 18.819], [6.385, 4.261, 9.724], [0.506, 1.47, 11.132]]}, "run_times": ["melt and quench of 2 cells with the learned potential PET-MAD, 64 runs (162 atoms): 2,383 to 5,736 s each on 4 vCPUs (AMD EPYC, Intel Xeon).", "r²SCAN relaxation, 128 runs (162 atoms): 90 to 1,083 s each on 16 vCPUs (AMD EPYC, Intel Xeon).", "HSE06 single point, 4 runs (162 atoms): 473 to 665 s each on 16 vCPUs (AMD EPYC, Intel Xeon)."]}